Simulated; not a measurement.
{"formula": "KNaTcBr6", "space_group": "P-31c", "property": "Bader charges", "method": {"name": "r²SCAN+rVV10, with Bader's analysis of the density", "program": "our DFT code", "known_error": "In our tests on over 100 crystals, our DFT code's and VASP's mean charges of an element differed by 0.01 e in the median, and by about 0.3 e at most, in perchlorates, where our DFT code's match a calculation with all the electrons."}, "notes": ["A Bader charge is not an oxidation state: in a salt it's usually smaller, and in an alloy it also counts how the atoms share the space.", "Our own script averages the atoms' charges, and gives any maximum of the density on a bond between two like atoms of a non-metal or metalloid to those atoms.", "The remaining notes are on the crystal's structure and ground state.", "Without a U, the gap in r²SCAN+rVV10 of a compound with moments on an open d shell can be several times too narrow.", "r²SCAN+rVV10 can choose the wrong magnetic order, or give one to a crystal that really has none."], "values": {"mean_charges_e": {"K": 0.85, "Na": 0.87, "Tc": 1.46, "Br": -0.53}, "mean_basin_volumes_Å3": {"K": 21.9, "Na": 9.5, "Tc": 13.9, "Br": 40.1}}, "structure": {"cell": {"a": 7.188, "c": 13.011}, "sites": [["K", "2b", 0, 0, 0], ["Na", "2c", "1/3", "2/3", 0.25], ["Tc", "2d", "2/3", "1/3", 0.25], ["Br", "12i", 0.0411, 0.3901, 0.6367]], "relaxed_in": "r²SCAN+rVV10", "starting_structure": "a calculated one from the Alexandria database"}, "ground_state": {"method": "r²SCAN+rVV10", "program": "our DFT code", "energy_above_hull_meV_per_atom": 44, "magnetic_order": "antiferromagnetic"}, "run_times": {"this_property": ["Our DFT code, r²SCAN+rVV10 single point with Bader charges (36 atoms, 54 k-points, spin-polarised): 78 s on 16 vCPUs (Intel Xeon)."]}}